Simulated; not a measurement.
{"material": "amorphous Y₂O₃", "defect": "interstitial Cl", "method": "These results are calculated by density functional theory, in the hybrid HSE06 unless a key names another functional. The film is modelled by 6 periodic cells, with no surface, which were chosen from 12 for a low energy and a wide gap. First the learned potential PET-MAD-S 1.6 quenched them from the melt at about 600 K/ps, with springs to keep hot anions from pairing. r²SCAN then aged each by keeping whichever of over 100 local disturbances lowered it, and r²SCAN+rVV10 relaxed it to zero stress. Plain r²SCAN then relaxed its atoms once more. Each site is a random hollow of a cell. The film only relaxes about the defect, and isn't melted or annealed with it, so an impurity that was there during growth may be bonded otherwise. The search can move the defect by a bond or more, and to another place at each charge. Our plane-wave PAW DFT code relaxed each charge at fixed volume and spin, first in r²SCAN (500 eV) from distorted starts and from the neighbouring charges' structures, and then in HSE06 (450 eV) from the best of those, and at some sites also from the bond that two holes make in the cell with nothing added, at the k-point (¼, ¼, ¼), with Γ too for the band edges. Spin–orbit coupling and zero-point motion are left out. Charged cells have Kumagai and Oba's correction, and vertical levels that of Gake et al., both in our own code, with the film's dielectric constants from perturbation theory in r²SCAN, at Γ in one to three of its cells. A carrier that is trapped away from the defect gets a point charge of its own, even in a neutral cell. Where such a neutral has one pair and no spin, the defect's point charge is shifted by the dipole of the ions' moves. With a distant carrier the correction is rough, and can be off by more than the error stated below.", "known_error": "In our tests, mostly on vacancies, H and main-group guests in oxides and nitrides, a site's thermodynamic level in HSE06 moved by 0.05 eV in VASP at the same structures (root mean square), by 0.2 in a cell four times as large, and by 0.2 with 60% more starts, which moved a mean of six sites by 0.1. Most hardly moved, and a few by 1 eV or more. Those starts moved HSE06's vertical levels by 0.4 eV, and formation energies in both HSE06 and r²SCAN by 0.2, apart from two sites in Si₃N₄. Where we compared them, HSE06's gaps of such cells lay from about 1.5 eV under measured ones (SiO₂ and AlN) to about 1 over (Nb₂O₅), so whether a level near an edge is in a real film's gap isn't settled.", "check_against_measurements": "In HSE06, eleven vertical levels in amorphous oxides were 0.9 eV from measured absorption, photoemission and detrapping energies (root mean square), which misses our bar of 0.6, though an absorption also has the attraction that these leave out. The error in a change was 1.2 eV, against 2.1 for predicting none. HSE06's thermodynamic levels in two silicate glasses failed against redox potentials in melts: under 80% of pairs were in order, and changes were worse than predicting none. A melt compensates each charge and these cells don't, and the errors follow the defect's charge, by about 1 eV for each unit.", "definitions": "A level is the Fermi level at which two relaxed charges are equal in energy, whatever barrier lies between them. A vertical level keeps the atoms of its first charge, and has no attraction between electron and hole. Each method's edges are its own highest filled and lowest empty levels of the same cell with nothing added. They can be tail states, and they and the film's own traps can lie on the miscoordinated atoms that a fast quench leaves. U is the level at which a charge gains an electron less that at which it loses one. It is given only at sites where every carrier is on or beside the defect, so its mean needn't be the difference of the mean levels. A carrier counts as spread if under about half of it lies in a sphere of 15 atoms' volume. So small a cell can't hold a shallow, hydrogen-like state. A state with no unpaired electron is spin-restricted. Some vertical levels' final states were also tried with two unpaired electrons, of parallel or opposed spins, and the lowest that is on or beside the defect counts. Each method has its own state of each charge, which is the lowest that it found before any correction, except that one with a spread carrier has to be 0.7 eV lower to count, and one with a carrier trapped elsewhere 0.5 eV. Charges that weren't tried can be lower, as the film itself can trap further carriers. A bond is any contact within 0.45 Å of the covalent radii's sum that no third atom bridges at over 80°. But two cations, or two anions, that have two N or O neighbours in common count as bonded only if they share a filled orbital near the gap. Formation energies have the Fermi level at the method's own valence edge, and exchange atoms with Cl₂ molecules. They leave out what the glass itself gained, where undoing the defect shows a gain. An atom's spin or share is that in its Voronoi cell. Where a state lists contacts between the film's cations, two that have an N or O neighbour in common appear only if they share a filled orbital near the gap. A real bond can be missing from that list.", "charges_tried": ["+1", "0", "−1"], "site": "1 of 6", "place_angstrom": [8.51, 1.62, 7.94], "the_host_cells_atoms_by_number_of_bonds_in_r2scan": {"O": {"3": 5, "4": 50, "5": 8}, "Y": {"5": 7, "6": 25, "7": 10}}, "structure_before_relaxing_made_from_the_r2scan_host": {"lattice_angstrom": [[11.447, -0.63, -0.244], [-0.638, 11.466, -0.022], [-0.244, -0.023, 11.673]], "positions_angstrom": {"O1": [-1.3, 8.05, 9.41], "O2": [4.0, 6.81, 1.07], "O3": [8.8, 2.86, 5.85], "O4": [5.78, 7.63, 10.73], "O5": [1.81, 8.59, 10.9], "O6": [0.43, 0.44, 5.36], "O7": [6.65, 5.48, 5.06], "O8": [5.07, 10.52, 9.45], "O9": [8.83, 3.55, 8.6], "O10": [-0.7, 9.16, 1.56], "O11": [3.19, 5.46, 10.07], "O12": [2.24, 10.98, 5.9], "O13": [8.28, -0.29, 6.14], "O14": [6.26, 0.09, 3.66], "O15": [3.52, 0.38, 0.17], "O16": [0.03, 3.44, 5.48], "O17": [-0.06, -0.43, 8.0], "O18": [3.64, 8.21, 5.31], "O19": [1.57, 3.21, 3.0], "O20": [1.84, 8.87, 2.62], "O21": [0.8, 0.23, 2.47], "O22": [4.72, 2.77, 2.0], "O23": [3.01, 5.08, 6.77], "O24": [7.94, 8.95, 0.89], "O25": [8.37, 0.71, 9.54], "O26": [5.53, 4.9, 7.53], "O27": [2.99, 2.26, 8.83], "O28": [9.39, 0.52, 3.33], "O29": [6.64, 1.1, 11.92], "O30": [5.51, 8.12, 3.34], "O31": [0.7, 2.22, -0.08], "O32": [1.08, 6.11, 1.84], "O33": [-0.35, 8.97, 4.67], "O34": [5.81, 2.56, 5.43], "O35": [0.27, 5.18, 10.81], "O36": [4.89, 10.85, 6.35], "O37": [9.27, 5.97, 3.02], "O38": [9.59, -0.06, 0.45], "O39": [6.35, 5.49, 1.85], "O40": [11.61, 1.63, 8.48], "O41": [9.11, 3.28, -0.02], "O42": [0.09, 5.55, 8.01], "O43": [2.23, 10.83, 8.69], "O44": [5.15, 9.82, 0.6], "O45": [5.81, 1.82, 8.56], "O46": [5.98, 4.23, 10.79], "O47": [6.59, 8.0, 6.32], "O48": [10.36, 3.0, 2.43], "O49": [-0.21, 10.53, -0.76], "O50": [1.36, 8.22, 7.58], "O51": [3.91, 5.42, 4.12], "O52": [2.92, 2.34, 5.83], "O53": [8.22, 9.22, 4.02], "O54": [7.69, 6.01, 8.68], "O55": [8.14, 9.51, 9.65], "O56": [3.49, 0.3, 3.05], "O57": [7.76, 3.11, 3.06], "O58": [9.33, 6.18, -0.13], "O59": [0.42, 6.11, 4.71], "O60": [4.09, 7.62, 8.34], "O61": [9.28, 5.51, 5.91], "O62": [2.62, 3.92, 0.46], "O63": [9.37, 8.07, 6.42], "Y64": [1.16, 10.48, 4.11], "Y65": [1.22, 10.2, 0.86], "Y66": [7.77, 1.39, 4.68], "Y67": [0.34, 4.14, 1.16], "Y68": [1.62, 0.89, 7.28], "Y69": [4.86, 6.48, 6.02], "Y70": [3.28, 9.46, 7.07], "Y71": [6.36, 11.52, 7.91], "Y72": [11.13, 6.74, 6.16], "Y73": [5.57, 5.92, 9.46], "Y74": [9.8, 5.29, 9.64], "Y75": [4.41, 0.82, 4.96], "Y76": [7.59, 4.46, 6.9], "Y77": [2.62, 1.95, 1.62], "Y78": [8.35, 4.93, 1.28], "Y79": [1.99, 4.41, 4.89], "Y80": [5.32, 0.27, 1.66], "Y81": [4.69, 4.58, 0.61], "Y82": [-2.12, 10.66, 2.46], "Y83": [8.75, 1.7, 1.48], "Y84": [0.02, 1.93, 3.84], "Y85": [0.39, 9.52, 9.13], "Y86": [10.55, 3.02, 7.24], "Y87": [8.13, 7.09, 4.72], "Y88": [9.85, 4.14, 4.25], "Y89": [2.1, 6.53, 0.02], "Y90": [10.53, 0.22, 10.05], "Y91": [3.43, 7.42, 3.22], "Y92": [7.4, 2.61, 10.11], "Y93": [9.57, 10.1, 5.76], "Y94": [6.12, 7.79, 1.3], "Y95": [7.08, 10.56, -0.57], "Y96": [2.21, 6.3, 8.28], "Y97": [4.32, 3.16, 7.29], "Y98": [4.16, 0.7, 9.82], "Y99": [1.54, 3.42, 10.1], "Y100": [4.05, 8.82, 10.4], "Y101": [8.08, 8.0, 8.1], "Y102": [6.09, 9.63, 4.83], "Y103": [5.78, 4.07, 3.63], "Y104": [9.33, 8.27, 11.15], "Y105": [-0.12, 7.55, 2.96], "Cl106": [8.51, 1.62, 7.94]}}, "gap_in_hse06_ev": 5.4, "gap_in_r2scan_ev": 4.39, "levels": [{"charges": "+1/0", "above_valence_edge_in_hse06_ev": 2.48, "below_conduction_edge_in_hse06_ev": 2.93, "above_valence_edge_in_r2scan_ev": 1.0}, {"charges": "0/−1", "above_valence_edge_in_hse06_ev": 1.05, "below_conduction_edge_in_hse06_ev": 4.36, "above_valence_edge_in_r2scan_ev": 0.84}, {"charges": "+1/−1", "above_valence_edge_in_hse06_ev": 1.76, "below_conduction_edge_in_hse06_ev": 3.64, "above_valence_edge_in_r2scan_ev": 0.92}], "vertical_levels": [{"from_charge": "0", "to_charge": "+1", "above_valence_edge_in_hse06_ev": -0.11, "below_conduction_edge_in_hse06_ev": 5.51, "notes_on_hse06": ["Here it lies within the valence band."]}, {"from_charge": "0", "to_charge": "−1", "above_valence_edge_in_hse06_ev": 3.38, "below_conduction_edge_in_hse06_ev": 2.02}], "u_by_charge_in_hse06_ev": {"0": -1.43}, "states_in_hse06": [{"charge": "+1", "unpaired_electrons": 0, "carriers": "on or beside the defect", "lowest_of_the_charges_tried_at_fermi_levels": "below 1.76 eV", "formation_energy_in_hse06_ev": -1.1, "formation_energy_in_r2scan_ev": -0.49, "correction_included_in_hse06_ev": 0.21, "bonds_of_the_added_Cl": "Y at 2.69, Y at 2.71, Y at 2.74, Y at 2.89 Å", "new_bonds_between_anions": ["O13–O47 at 1.48 Å"], "other_minima": [{"uncorrected_energy_over_this_in_hse06_ev": 0.51, "unpaired_electrons": 0}, {"uncorrected_energy_over_this_in_hse06_ev": 0.78, "unpaired_electrons": 2, "carriers": "some trapped elsewhere in the film"}], "unpaired_electrons_tried_in_either_method": [0, 2], "starts": {"HSE06": 3, "r²SCAN": 30}, "largest_force_ev_per_angstrom": 0.048, "relaxed_positions_of_atoms_that_moved_over_0.15_angstrom": {"O1": [-1.19, 7.94, 9.72], "O3": [8.74, 3.26, 5.63], "O7": [6.45, 5.63, 5.07], "O8": [5.2, 10.52, 9.55], "O13": [8.02, -2.04, 6.7], "O17": [0.19, -0.19, 8.29], "O18": [3.98, 8.35, 5.26], "O27": [2.99, 2.11, 8.78], "O30": [5.74, 8.06, 3.28], "O32": [0.78, 6.11, 1.64], "O35": [0.33, 5.12, 10.63], "O37": [9.25, 5.97, 2.81], "O40": [11.63, 1.8, 8.43], "O41": [9.21, 3.29, -0.14], "O42": [-0.03, 5.61, 7.81], "O43": [2.57, 10.37, 8.99], "O46": [6.11, 4.28, 10.89], "O47": [6.93, 8.08, 6.31], "O51": [3.8, 5.5, 4.19], "O55": [8.3, 9.5, 9.78], "O57": [7.58, 3.12, 2.88], "O58": [9.08, 6.19, -0.18], "O60": [4.1, 7.51, 8.21], "O61": [9.14, 5.98, 5.61], "O63": [10.14, 8.31, 7.08], "Y66": [7.69, 1.69, 4.5], "Y68": [1.48, 1.11, 7.17], "Y69": [4.66, 6.4, 6.15], "Y71": [6.34, 11.39, 8.0], "Y76": [7.65, 4.78, 6.81], "Y78": [8.22, 4.85, 1.17], "Y87": [7.83, 7.02, 4.13], "Y88": [9.96, 4.31, 4.16], "Y93": [9.73, 9.78, 5.67], "Y94": [6.08, 7.8, 1.14], "Y100": [3.94, 8.87, 10.3], "Y101": [8.39, 8.05, 8.23], "Y103": [5.64, 4.14, 3.61], "Cl106": [9.12, 0.57, 6.55]}}, {"charge": "0", "unpaired_electrons": 1, "carriers": "on or beside the defect", "formation_energy_in_hse06_ev": 1.37, "formation_energy_in_r2scan_ev": 0.5, "bonds_of_the_added_Cl": "Y at 2.63, Y at 2.73, Y at 2.90, Y at 3.27 Å", "atoms_with_most_spin": [{"atom": "O17", "spin": 0.73, "from_the_added_atom_angstrom": 2.4, "bonds": "Y at 2.24, Y at 2.39, Y at 2.56, Y at 2.58 Å"}, {"atom": "Cl106", "spin": 0.2}], "other_minima": [{"uncorrected_energy_over_this_in_hse06_ev": -0.49, "unpaired_electrons": 1, "carriers": "some trapped elsewhere in the film"}], "unpaired_electrons_tried_in_either_method": [1], "starts": {"HSE06": 4, "r²SCAN": 24}, "largest_force_ev_per_angstrom": 0.023, "relaxed_positions_of_atoms_that_moved_over_0.15_angstrom": {"O4": [5.56, 7.39, 10.92], "O6": [0.42, 0.61, 5.35], "O13": [8.15, -0.26, 5.98], "O17": [0.59, -1.25, 7.2], "O18": [3.49, 8.07, 5.39], "O31": [0.69, 2.38, 0.02], "O32": [1.22, 6.21, 1.99], "O33": [-0.46, 9.19, 4.46], "O35": [0.18, 5.3, 11.05], "O40": [11.67, 1.44, 8.54], "O42": [0.37, 4.98, 8.42], "O46": [5.84, 4.15, 10.61], "O48": [10.31, 3.13, 2.48], "O50": [1.36, 8.09, 7.67], "O53": [8.1, 9.2, 3.85], "O55": [7.74, 9.17, 9.7], "O59": [0.48, 6.29, 4.8], "O61": [9.4, 5.67, 6.01], "O63": [9.23, 8.21, 6.17], "Y64": [1.16, 10.63, 4.05], "Y67": [0.42, 4.25, 1.29], "Y72": [11.13, 7.2, 6.03], "Y86": [10.59, 2.82, 7.3], "Y88": [10.04, 4.31, 4.39], "Y90": [10.54, 0.42, 10.35], "Y93": [9.45, 10.18, 5.38], "Y99": [1.48, 3.57, 10.04], "Cl106": [10.15, -0.94, 8.01]}}, {"charge": "−1", "unpaired_electrons": 0, "lowest_of_the_charges_tried_at_fermi_levels": "above 1.76 eV", "formation_energy_in_hse06_ev": 2.42, "formation_energy_in_r2scan_ev": 1.35, "correction_included_in_hse06_ev": -0.04, "bonds_of_the_added_Cl": "Y at 2.66, Y at 2.72, Y at 2.73, Y at 2.78 Å", "other_minima": [{"uncorrected_energy_over_this_in_hse06_ev": 0.75, "unpaired_electrons": 0}], "unpaired_electrons_tried_in_either_method": [0], "starts": {"HSE06": 2, "r²SCAN": 19}, "largest_force_ev_per_angstrom": 0.018, "relaxed_positions_of_atoms_that_moved_over_0.15_angstrom": {"O1": [-0.75, 7.81, 10.05], "O3": [8.73, 3.32, 5.6], "O5": [1.87, 8.62, 11.09], "O7": [6.51, 5.33, 4.92], "O8": [5.24, 10.54, 9.54], "O9": [8.74, 3.65, 8.5], "O13": [8.16, -1.52, 6.79], "O17": [0.18, -0.2, 8.25], "O18": [3.9, 8.31, 5.28], "O30": [5.73, 8.0, 3.34], "O32": [0.74, 6.15, 1.66], "O35": [0.23, 5.04, 10.72], "O37": [9.24, 5.97, 2.82], "O40": [11.65, 1.83, 8.43], "O42": [0.03, 5.66, 7.82], "O43": [2.58, 10.41, 9.01], "O47": [6.66, 7.57, 6.18], "O53": [8.29, 9.18, 4.16], "O54": [7.75, 6.16, 8.67], "O55": [8.24, 9.42, 9.75], "O57": [7.51, 3.01, 2.82], "O58": [8.94, 6.2, -0.21], "O61": [9.18, 5.98, 5.61], "O63": [9.97, 8.26, 7.24], "Y66": [7.7, 1.67, 4.51], "Y68": [1.51, 1.12, 7.18], "Y74": [9.73, 5.28, 9.78], "Y76": [7.67, 4.85, 6.79], "Y78": [8.22, 4.85, 1.21], "Y87": [7.75, 6.98, 4.21], "Y88": [9.99, 4.34, 4.19], "Y93": [9.67, 9.87, 5.85], "Y101": [7.97, 8.19, 7.98], "Y102": [6.12, 9.52, 5.02], "Y103": [5.59, 4.02, 3.53], "Cl106": [9.29, 0.84, 6.56]}}]}